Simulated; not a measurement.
{"formula": "Mn3Cr3Sb2O16", "space_group": "Cm", "property": "refractive index and optical absorption", "method": {"name": "r²SCAN+U by independent particles, moved to HSE06's gap, without excitons, local fields, phonons or spin–orbit coupling", "program": "dft", "known_error": "We have no test on magnets, and in our tests on 54 other crystals with direct gaps over 1.2 eV, it missed the refractive index measured below the gap by 3% on average."}, "notes": ["HSE06 can hold up moments and open a false gap in a compound that is really a metal, as many with one d electron or a mixed valence are.", "The onsets share the error of HSE06's gap. In our tests on 44 magnetic insulators of 3d metals, HSE06 missed the measured gap, mostly an edge of absorption, by 0.7 eV on average, and was usually too wide.", "Coordinates of k are in the reciprocal axes of the conventional cell.", "The remaining notes are on the crystal's structure and ground state.", "In our tests on oxides, the gap in r²SCAN with a U missed measured ones by 0.5 eV on average, and was about as often too wide as too narrow.", "r²SCAN+U can choose the wrong magnetic order, or give one to a crystal that really has none."], "caution": "Some of these results are doubtful; see the notes after them.", "values": {"refractive_index_at_long_wavelengths": 2.57, "electronic_permittivity": 6.61, "refractive_index_at_589_nm": 2.44, "refractive_index_at_589_nm_by_polarisation": {"along b": 2.25, "at 14° from c": 2.38, "at 15° from a": 2.69}, "birefringence_at_long_wavelengths": 0.625, "birefringence_at_589_nm": 0.44, "abbe_number": null, "onset_of_direct_absorption_at_1_per_μm_eV": 1.18, "onset_above_band_gap_eV": 0.23, "onset_of_direct_absorption_at_10_per_μm_eV": 1.33, "direct_absorption_at_589_nm_per_μm": 4.5, "efficiency_of_an_ideal_solar_cell_0.5_μm_thick_by_direct_absorption_percent": 23.9}, "structure": {"cell": {"a": 10.054, "b": 5.785, "c": 9.126, "beta": 91.18}, "sites": [["Mn", "2a", 0, 0, 0], ["Mn", "4b", 0.0867, 0.2519, 0.496], ["Cr", "2a", 0.3395, 0, 0.4953], ["Cr", "4b", 0.2534, 0.2552, 0.9932], ["Sb", "2a", 0.5021, 0, 0.2172], ["Sb", "2a", 0.8371, 0, 0.7165], ["O", "2a", 0.0059, 0, 0.6073], ["O", "2a", 0.1645, 0, 0.3985], ["O", "2a", 0.1682, 0, 0.9082], ["O", "2a", 0.3343, 0, 0.1104], ["O", "2a", 0.511, 0, 0.6003], ["O", "2a", 0.6523, 0, 0.3752], ["O", "2a", 0.6905, 0, 0.8662], ["O", "2a", 0.8406, 0, 0.1019], ["O", "4b", 0.0863, 0.2492, 0.1081], ["O", "4b", 0.2521, 0.2469, 0.6092], ["O", "4b", 0.4133, 0.2819, 0.8732], ["O", "4b", 0.4348, 0.2243, 0.3712]], "relaxed_in": "r²SCAN+U (U = 1.7 eV on Mn and 1 eV on Cr)", "starting_structure": "a calculated one from the Materials Project"}, "ground_state": {"method": "r²SCAN+U", "program": "dft", "energy_above_hull_meV_per_atom": 88, "magnetic_order": "ferromagnetic", "kind_of_order_is_decided_in_this_method": false}, "notes_on_the_results": {"notes": ["Every transition is moved up by 0.84 eV, which makes the least direct gap 1.18 eV, as in HSE06. The band gap in HSE06 is 0.95 eV, and without phonons nothing is absorbed between the two.", "The transition across r²SCAN+U's least direct gap, at the zone-boundary point k = (0.5, 0.5, 0), is forbidden or nearly so: its Kane energy 2|p|²/m is under 0.01 eV. No transition at that point up to 3.0 eV higher has a mean Kane energy of 1 eV.", "The polarisations' onsets lie close together: their spread, from where one reaches 1 per μm to where all do, is 0.04 eV.", "Up to 8 eV, the mean ε₂, smoothed by 0.1 eV, has peaks of 6.1 at 1.4 eV, 2.1 at 2.6 eV and 5.9 at 6.4 eV.", "Light of 589 nm lies above the direct gap, so the index there is the real part of a complex one, which we haven't tested and which can change fast with the wavelength. The mean index rises by 0.1603 from 656 to 486 nm, for an Abbe number of 9.1, which doesn't count, since the crystal absorbs at or near those wavelengths.", "Sunlight (AM1.5G) offers 50.8 mA/cm² above the band gap of 0.95 eV, of which a film 500 nm thick on a mirror, with no reflection at its front, absorbs 39.3 by direct transitions. With only the radiative loss of a perfect absorber with that gap, a film's efficiency would be 23.9%. That is as uncertain as the absorption near the edge.", "The shift exceeds the gap that it corrects, so the strength of the absorption near the edge is uncertain. Where that absorption is strong, the index is uncertain too, even at long wavelengths. In a magnet one shift for all transitions is crude, and those within an ion's own shell, which colour many such crystals, are missing. If p, d or f levels of Sb form a band edge, spin–orbit coupling mixes them, which can brighten a weak or forbidden transition, though not one that parity forbids.", "The remaining notes are on the crystal's structure and ground state.", "The magnetic order is undecided, since the lowest states are too close to rank with confidence."]}, "run_times": {"this_property": ["HSE06 single point with band energies, 2 runs (24 atoms, 30 k-points, bands at 5 k-points, spin-polarised): 77 to 88 s each on 16 vCPUs (AMD EPYC).", "PBEsol+U single point, 6 runs (24 atoms, 16 k-points, spin-polarised): 16 to 28 s each on 4 vCPUs (AMD EPYC), summing to 2.2 min.", "PBEsol+U search for the lowest filling of the orbitals (24 atoms, 16 k-points, spin-polarised, light settings): 2.0 min on 4 vCPUs (AMD EPYC).", "r²SCAN+U single point with independent-particle optics (24 atoms, 384 k-points, 192-point k-mesh for the optics, 208 bands, k·p interpolation between the k-points, spin-polarised): 4.0 min on 16 vCPUs (AMD EPYC).", "r²SCAN+U single point with independent-particle optics (24 atoms, 384 k-points, 1 k-point for the optics, 58 empty bands, spin-polarised): 4.2 min on 16 vCPUs (AMD EPYC).", "Together these used 3.2 vCPU-hours."]}}